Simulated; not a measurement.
{"formula": "Gd2NF3", "space_group": "Ibam", "property": "effective masses", "method": {"name": "r²SCAN without spin–orbit coupling or phonons, as the bare bands' conductivity masses, averaged over each edge's carriers at 300 K", "program": "The DFT code and BoltzTraP2 26.3.1", "known_error": "We have no test on magnets, whose masses depend strongly on the functional."}, "notes": ["A carrier's mass is the harmonic mean over directions.", "The distance to the next band is the least at one k-point, among the states within 0.1 eV of the edge.", "Spin–orbit coupling on its heavy atoms can change the masses markedly.", "The moments are held in their order, which a real crystal may have lost at 300 K. Another order, even of nearly the same energy, can halve or double a heavy mass.", "Values are capped at 50 mₑ. A heavier mass is only rough, and the interpolation's noise can make it far too light.", "Coordinates of k are in the reciprocal axes of the conventional cell.", "The remaining notes are on the crystal's structure and ground state.", "The gap of a halide in r²SCAN is typically 25 to 35% too narrow, by our tests.", "r²SCAN can choose the wrong magnetic order, or give one to a crystal that really has none."], "structure": {"cell": {"a": 5.804, "b": 10.983, "c": 5.824}, "sites": [["Gd", "8j", 0.2259, 0.1003, 0], ["N", "4a", 0, 0, 0.25], ["F", "4b", 0.5, 0, 0.25], ["F", "8j", 0.0851, 0.2884, 0]], "relaxed_in": "r²SCAN", "starting_structure": "a calculated one, made by putting other elements into a structure from the Materials Project or the Crystallography Open Database and relaxing it with the learned potential PET-OMat"}, "values": {"electron_mass_mₑ": 0.85, "electron_masses_by_direction_mₑ": {"along c": 0.77, "along b": 0.81, "along a": 1.0}, "electron_density_of_states_mass_mₑ": 0.81, "effective_density_of_conduction_states_at_300_K_per_cm3": 1.8e+19, "conduction_bottom_at": "Γ", "distance_to_the_next_conduction_band_of_its_spin_eV": 0.48, "hole_mass_mₑ": 2.2, "hole_masses_by_direction_mₑ": {"along c": 0.86, "along a": 6.0, "along b": "over 50"}, "hole_density_of_states_mass_mₑ": 6.3, "effective_density_of_valence_states_at_300_K_per_cm3": 3.9e+20, "valence_top_at": "near k = (0.46, 0, 0)", "distance_to_the_next_valence_band_of_its_spin_eV": 0.69}, "ground_state": {"method": "r²SCAN", "program": "dft", "energy_above_hull_meV_per_atom": 70, "magnetic_order": "antiferromagnetic"}, "notes_on_the_results": {"notes": ["Holes, whose edge lies at a point near k = (0.46, 0, 0): 0.86 mₑ along c, 5.97 along a and 120 along b, with a harmonic mean of 2.25. Their density-of-states mass, with all bands and valleys, is 6.25 mₑ. At the edge's own wavevector, the next band of its spin lies 0.79 eV lower. Among the states within 0.1 eV of the edge, that vertical distance falls to about 0.69 eV.", "The remaining notes are on the crystal's structure and ground state.", "The crystal lies 70 meV per atom above another structure of this formula, one built by analogy with a form of La₂NF₃, in space group C2/m."]}, "run_times": {"this_property": ["r²SCAN single point with band energies, 5 runs (12 atoms, 200 k-points, spin-polarised): from 12 s (bands at 58 k-points) to 70 s (bands at 320 k-points) on 16 vCPUs, summing to 3.8 min.", "BoltzTraP2, band interpolation and Boltzmann transport (12 atoms, 4 bands, 488 irreducible k-points): 6 s on 4 vCPUs (AMD EPYC).", "Together these used 61 vCPU-minutes."]}}